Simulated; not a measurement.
{"formula": "EuPdSbO6", "space_group": "P-31c", "property": "refractive index and optical absorption", "method": {"name": "r²SCAN by independent particles, moved to HSE06's gap, without excitons, local fields, phonons or spin–orbit coupling", "program": "dft", "known_error": "We have no test on magnets, and in our tests on 54 other crystals with direct gaps over 1.2 eV, it missed the refractive index measured below the gap by 3% on average."}, "notes": ["Spin–orbit coupling, which is left out, splits a partly filled f shell, and may change the gap and this spectrum markedly.", "The onsets share the error of HSE06's gap. We have no test on trivalent europium, whose empty 4f level may set the gap, and in our tests on three chalcogenides of divalent europium, whose gaps start from 4f levels, HSE06 was 1 to 1.5 eV narrower than the measured gap.", "Coordinates of k are in the reciprocal axes of the conventional cell.", "The remaining notes are on the crystal's structure and ground state.", "r²SCAN puts Eu's filled 4f levels too high, which narrows the gap of a compound of divalent Eu or closes it, and its volume can be 5% too small. It also binds trivalent Eu too weakly, by about 0.6 eV for each Eu atom beyond its usual error, in our test against measurement.", "Beside the open 4f shell of trivalent Ce, Eu or Yb, the gap in r²SCAN usually opens at the 4f levels, and was 4 to 8 times too narrow in our tests on five oxides.", "r²SCAN can choose the wrong magnetic order, or give one to a crystal that really has none."], "caution": "Some of these results are doubtful; see the notes after them.", "structure": {"cell": {"a": 5.204, "c": 10.031}, "sites": [["Eu", "2b", 0, 0, 0], ["Pd", "2c", "1/3", "2/3", 0.25], ["Sb", "2d", "2/3", "1/3", 0.25], ["O", "12i", 0.0008, 0.3622, 0.6408]], "relaxed_in": "r²SCAN", "starting_structure": "a guess, made by putting other elements into another crystal's structure, and relaxing or resizing it with learned potentials"}, "values": {"refractive_index_at_long_wavelengths": 2.19, "electronic_permittivity": 4.78, "refractive_index_at_589_nm": 2.31, "refractive_index_at_589_nm_by_polarisation": {"across c": 2.31, "along c": 2.3}, "birefringence_at_long_wavelengths": 0.078, "birefringence_at_589_nm": 0.084, "abbe_number": 8.6, "onset_of_direct_absorption_at_1_per_μm_eV": 2.86, "onset_above_band_gap_eV": 0.02, "onset_of_direct_absorption_at_10_per_μm_eV": 2.92, "direct_absorption_at_589_nm_per_μm": 0, "efficiency_of_an_ideal_solar_cell_0.5_μm_thick_by_direct_absorption_percent": 6.2}, "ground_state": {"method": "r²SCAN", "program": "dft", "energy_above_hull_meV_per_atom": 0, "magnetic_order": "ferromagnetic", "kind_of_order_is_decided_in_this_method": false}, "notes_on_the_results": {"notes": ["Every transition is moved up by 2.51 eV, which makes the least direct gap 2.86 eV, as in HSE06. The band gap in HSE06 is 2.84 eV, and without phonons nothing is absorbed between the two.", "The transition across r²SCAN's least direct gap, at a point near k = (0.55, −0.09, 0.25), is weak: its Kane energy 2|p|²/m is 0.02 eV, as a mean over polarisations (0.01 across c and 0.04 along c). No transition at that point up to 3.0 eV higher has a mean Kane energy of 1 eV. But absorption is strong just above that gap, so the transition across the least direct gap doesn't describe the edge.", "The polarisations' onsets lie close together: their spread, from where one reaches 1 per μm to where all do, is 0.03 eV.", "Up to 10 eV, the mean ε₂, smoothed by 0.1 eV, has peaks of 3.1 at 3.1 eV, 4.6 at 5.9 eV, 6.7 at 7.5 eV and 2.9 at 9.4 eV.", "Sunlight (AM1.5G) offers 2.8 mA/cm² above the band gap of 2.84 eV, of which a film 500 nm thick on a mirror, with no reflection at its front, absorbs 2.7. With only the radiative loss of a perfect absorber with that gap, a film's efficiency would be 6.2%. That is as uncertain as the absorption near the edge.", "The shift exceeds the gap that it corrects, so the strength of the absorption near the edge is uncertain. Where that absorption is strong, the index is uncertain too, even at long wavelengths. In a magnet one shift for all transitions is crude, and those within an ion's own shell, which colour many such crystals, are missing. Its magnetic order, with its orbitals, has less symmetry than the given structure, and so adds to any difference between polarisations. Domains, or warmth, would average that part out. If p, d or f levels of Sb form a band edge, spin–orbit coupling mixes them, which can brighten a weak or forbidden transition, though not one that parity forbids. r²SCAN misplaces the f levels of Eu, so the transitions from or to them are unreliable.", "The order of its spins splits polarisations that the given structure makes alike, so the spread of the onsets is unsure, and the birefringence may owe something to that order.", "The remaining notes are on the crystal's structure and ground state.", "Its Eu has a moment of about 6 μB, which marks it as trivalent, or nearly so. The real trivalent ion has no moment in its ground state, since its orbital moment, which is left out here, cancels its spin. r²SCAN also puts its one empty majority-spin 4f level at or just above the Fermi level, which closes any real gap or makes it far too narrow.", "A distortion to a lower symmetry strains the crystal by up to 0.3% and shifts atoms by up to 0.01 Å, which is averaged out in the structure that is given."]}, "run_times": {"this_property": ["HSE06 single point with band energies (18 atoms, 30 k-points, bands at 8 k-points, spin-polarised): 51 s on 16 vCPUs (AMD EPYC).", "r²SCAN single point with independent-particle optics (18 atoms, 180 k-points, 178 bands, k·p interpolation between the k-points, spin-polarised): 63 s on 16 vCPUs (AMD EPYC).", "r²SCAN single point with independent-particle optics (18 atoms, 180 k-points, 1 k-point for the optics, 55 empty bands, spin-polarised): 7.0 min on 16 vCPUs (Intel Xeon).", "Together these used 2.4 vCPU-hours."]}}